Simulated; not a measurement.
{"material": "amorphous Zr₇₈Nb₂₂", "nominal_atomic_percent": {"Nb": 22.0, "Zr": 78.0}, "how_its_cells_were_made": "The learned potential PET-MAD-S 1.6 cooled 6 melts of about 100 atoms (starting temperature 1900 to 2100 K) at 15 to 140 K/ps, with its pressure corrected to DFT's, to 45% of their starting temperature, and then to 300 K in a few ps. VASP, in r²SCAN at one k-point, without spin, then relaxed each glass's atoms and volume at 0 K. So fast a quench leaves more disorder than a real glass has, and the composition may really crystallise or unmix.", "cell": "Number 1 of 5. One cell's values scatter about the glass's.", "atoms_in_the_cell": {"Nb": 22, "Zr": 78}, "structure": {"method": "A learned potential's quench, relaxed in r²SCAN by VASP.", "cubic_cell_side_angstrom": 13.05, "positions_angstrom": {"Nb": [[7.87, 8.17, 5.58], [5.15, 9.07, 5.77], [12.32, 8.77, 9.06], [3.25, 11.78, 1.49], [4.39, 1.42, 4.76], [10.44, 12.97, 5.26], [1.13, 7.22, 12.35], [7.39, 8.38, 10.93], [9.13, 12.45, 2.25], [8.81, 1.65, 0.85], [8.25, 5.56, 7.13], [5.77, 4.78, 8.29], [6.42, 1.97, 2.46], [4.75, 3.93, 0.22], [4.24, 0.4, 12.28], [8.63, 6.03, 9.68], [2.4, 4.38, 1.19], [12.42, 1.67, 5.08], [8.8, 7.46, 2.48], [4.94, 12.17, 3.58], [10.61, 3.91, 9.13], [1.95, 0.2, 3.76]], "Zr": [[6.04, 11.7, 6.41], [1.91, 8.24, 9.74], [5.88, 10.73, 11.66], [2.95, 6.7, 4.19], [11.96, 0.67, 7.81], [9.59, 3.85, 11.79], [2.22, 8.91, 6.7], [0.06, 2.9, 1.92], [6.44, 12.46, 1.09], [12.06, 0.2, 2.75], [1.67, 8.98, 1.23], [9.49, 8.45, 8.26], [10.59, 11.27, 8.68], [3.43, 1.68, 1.82], [6.5, 7.31, 0.55], [3.73, 6.74, 1.03], [6.73, 2.05, 12.37], [12.87, 9.68, 11.87], [8.4, 0.39, 7.61], [12.86, 2.35, 10.2], [7.14, 10.22, 3.55], [0.39, 5.56, 9.39], [0.9, 6.22, 6.32], [11.31, 6.8, 10.89], [3.52, 6.38, 8.27], [10.57, 7.35, 4.55], [0.29, 10.82, 2.65], [11.48, 8.17, 1.24], [0.99, 11.15, 8.5], [0.27, 8.29, 4.07], [1.08, 12.82, 0.25], [7.46, 4.48, 1.39], [4.89, 9.64, 1.34], [5.51, 6.15, 5.87], [2.03, 2.48, 12.05], [11.53, 1.54, 12.95], [4.83, 4.34, 3.27], [10.45, 10.25, 3.5], [12.75, 4.7, 12.52], [3.75, 3.85, 6.23], [6.26, 7.89, 8.38], [2.33, 3.41, 8.78], [5.0, 1.37, 7.63], [5.92, 7.37, 3.38], [3.08, 9.86, 3.84], [10.47, 4.89, 1.7], [9.08, 6.69, 12.75], [11.83, 9.32, 6.45], [6.75, 3.16, 5.65], [9.98, 1.21, 10.18], [2.74, 10.72, 11.67], [3.25, 11.82, 6.28], [8.55, 12.28, 11.83], [9.73, 2.39, 3.4], [6.07, 0.08, 9.98], [7.63, 3.04, 9.14], [12.94, 3.6, 7.07], [2.89, 5.3, 11.21], [4.18, 10.4, 8.91], [12.4, 12.43, 10.81], [4.44, 8.05, 11.3], [1.87, 1.15, 6.75], [11.09, 11.5, 0.37], [1.74, 3.38, 4.29], [11.08, 6.15, 7.36], [0.52, 6.02, 2.25], [11.83, 4.6, 4.45], [4.65, 2.84, 10.32], [8.42, 5.22, 4.29], [9.96, 9.53, 11.12], [8.41, 9.85, 0.78], [6.34, 5.38, 11.18], [2.58, 0.27, 9.84], [7.53, 10.69, 9.02], [7.57, 0.39, 4.55], [9.85, 2.9, 6.43], [8.94, 10.79, 6.08], [0.24, 11.73, 5.54]]}}, "density": {"method": "The volume that VASP's r²SCAN gave after the learned potential's quench.", "known_error": "Against 31 measured amorphous metals it was 3% high on average, and its root-mean-square error in a change was 9%.", "g_per_cm3": 6.84}, "resistivity": {"method": "Calculated by the Kubo–Greenwood formula, in r²SCAN without spin, by our plane-wave PAW DFT code, at 500 eV on a shifted 3×3×3 mesh. The formula's delta function is broadened to a half-width of 0.1 eV at 1/e of its height. The conductivity is averaged over the axes. The structure is VASP's relaxed one, with no thermal motion, so the temperature enters only by the Fermi function. Spin–orbit coupling, localisation beyond the cell, and a real sample's impurities, voids and surfaces are left out.", "known_error": "It narrowly missed our bar on 93 measured amorphous metals with under 40% of Mn, Fe and Co. It was about 10% low on average, and the root-mean-square error of the logarithm was 26% (32% among films), against 53% for one constant. By a split made afterwards, the 71 that are based on transition metals give 21% against 28%, with 83% of clearly different pairs in the right order, where our bar is 85%. All ten that measure over 300 µΩ cm came out at 0.4 to 0.7 of that. Only one of the 93 held nitrogen, and none was a boride or phosphide of an early transition metal.", "at_300_k_microohm_cm": 144.0, "at_other_broadenings_microohm_cm": {"0.05 eV": 146.0, "0.2 eV": 138.0, "0.4 eV": 130.0}, "notes_on_the_results": {"cautions": ["Among the checked alloys that were calculated at 100 to 200 µΩ cm, one constant did as well as this method (22%), so a small difference from another such alloy may not be real."]}}, "density_of_states": {"method": "Our sums over the same levels, in r²SCAN without spin, by our plane-wave PAW DFT code, each broadened by exp(−x²/s²) with s = 0.15 eV, and counting both spins.", "known_error": "It wasn't checked against measurements. A measured Sommerfeld coefficient is larger than the bare one, by the electrons' coupling to vibrations and spins.", "at_the_fermi_level_per_ev_and_atom": 1.1}, "run_times": ["r²SCAN ground state and Kubo–Greenwood sums in our DFT code (100 atoms): 378 s on 16 vCPUs (AMD EPYC)."]}